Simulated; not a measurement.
{"material": "amorphous La₀.₆Sc₀.₄O₁.₅ on AlGaAs₂", "family": "amorphous insulators on silicon, germanium and other cubic channels", "design": {"channel": "AlGaAs2", "host": "La", "guest": "Sc", "share": 0.4, "nitrogen": 0}, "what": "one periodic stack of amorphous La₀.₆Sc₀.₄O₁.₅ and AlGaAs₂(001), with two interfaces", "formula": "Al24Ga24La30Sc20As40O87", "method": "A stack is periodic, with two abrupt interfaces on AlGaAs₂(001), and has no native oxide, interlayer, hydrogen or fixed charge. Both of the channel's faces end in Al and Ga. The insulator has just enough extra anions to take the electrons of the faces' cut bonds. The channel is an unstrained, ordered cell of eight atoms, and not a random alloy. The insulator was melted and quenched between the faces by the learned potential PET-MAD, with every mass set to 25 u, under restraints that keep the channel whole, its back bonds free of anions, the anions apart and the film unpolarised. Then r²SCAN relaxed it for up to about eight steps at one k-point, with the channel's inner planes held, and lined up the two sides by the potentials at their atoms. The insulator's edges are medians over 6 cells of the glass alone, which PET-MAD quenched and r²SCAN relaxed. They are from PBE0 with 1/ε∞ of exact exchange, in one snapshot of PET-MAD's zero-point and 300 K vibrations. The channel's edges are HSE06's at r²SCAN's lattice, with the valence edge raised as spin–orbit coupling raises r²SCAN's. The code is our DFT code, but for the channel's lattice and spin–orbit shift and the glass's ε∞, which are VASP's.", "check_against_measurements": {"summary": "This method failed its check, against internal photoemission from one group on 12 channels and photoemission from seven groups on silicon. Between channels, a change in the insulator's conduction edge over the channel's valence edge was 0.68 eV off (root mean square), where 0.5 was allowed and predicting no change gives 0.70. A change of insulator was 0.69 eV off for electrons, against 0.64, and 0.87 for holes, against 0.92. Without silica, both were about twice as far off as predicting no change. Against internal photoemission, the conduction edges of insulators other than silica lay 0.5 eV too low on silicon, on average, and 0.5 eV too high on germanium. Barriers for holes were 0.7 eV too high on average, and Al₂O₃'s and HfO₂'s on silicon 0.9 to 2.3 eV too high. Nine of the alloy channels weren't compared, SiGe among them. The channel's gap, which the barrier for electrons subtracts, is unchecked, as are the density, the permittivity and the bonds.", "properties": {}}, "caveats": ["The potential feels no long-range field, and it sets where the ions near the interface end up, and so the interface's dipole. Melting eight pairs again in r²SCAN moved their mean barriers by up to 0.7 eV, and the standard errors leave that out.", "A stack has a gap if r²SCAN gives it over 0.3 eV at its one k-point. The others are averaged in, and the mean is unsound if they are the majority.", "By our own rule, a cell is partly crystallised if its cations' strongest Bragg peak is over half a perfect crystal's. Glassy ones have 0.15 to 0.4 of it, and some lie between.", "The hybrid's gaps of these glasses can miss those of real films by about 2 eV either way. Silica's is 9.9 eV against a measured 8.9 (Afanas'ev and Stesmans, 2000)."], "this_stack": {"electron_barrier_ev": 1.18, "hole_barrier_ev": 2.456, "r2scan_gap_at_one_k_point_ev": 2.158}, "mean_of_all_stacks": {"electron_barrier_ev": 1.261, "hole_barrier_ev": 2.376, "percent_with_a_gap": 100.0}, "partly_crystallised": false, "strongest_bragg_peak_of_the_cations": 0.242, "mean_atom_of_the_channel_faces": {"bonds_to_insulator_anions": 2.125, "bonds_to_insulator_cations": 0.062, "bonds_along_the_face": 0.0, "share_with_under_four_bonds": 0.062}, "largest_force_left_ev_angstrom": 0.232, "quench_ps": 13.8, "structure_from_learned_potential": {"lattice_angstrom": [[11.347, 0.0, 0.0], [0.0, 11.347, 0.0], [0.0, 0.0, 32.661]], "sites_fractional": [["Al", 0.0148, 0.0316, 0.4301], ["Ga", 0.2367, 0.2441, 0.431], ["Al", 0.984, 0.4939, 0.4344], ["Ga", 0.2814, 0.7832, 0.4321], ["Al", 0.4892, 0.9862, 0.4357], ["Ga", 0.764, 0.2768, 0.4326], ["Al", 0.5265, 0.5196, 0.4363], ["Ga", 0.7246, 0.7272, 0.4393], ["As", 0.1266, 0.3868, 0.3907], ["As", 0.3794, 0.1274, 0.3924], ["As", 0.1241, 0.8778, 0.3922], ["As", 0.3794, 0.6261, 0.3929], ["As", 0.6251, 0.3821, 0.3899], ["As", 0.8668, 0.1302, 0.3898], ["As", 0.6262, 0.8724, 0.3932], ["As", 0.8711, 0.631, 0.3925], ["Al", 0.0013, 0.2542, 0.3478], ["Ga", 0.2522, 0.0041, 0.3475], ["Al", 0.9995, 0.7501, 0.348], ["Ga", 0.2536, 0.5052, 0.3473], ["Al", 0.5015, 0.2513, 0.3477], ["Ga", 0.7464, 0.9971, 0.3478], ["Al", 0.5025, 0.751, 0.348], ["Ga", 0.7531, 0.5036, 0.3467], ["As", 0.1246, 0.125, 0.304], ["As", 0.3754, 0.375, 0.304], ["As", 0.1246, 0.625, 0.304], ["As", 0.3754, 0.875, 0.304], ["As", 0.6246, 0.125, 0.304], ["As", 0.8754, 0.375, 0.304], ["As", 0.6246, 0.625, 0.304], ["As", 0.8754, 0.875, 0.304], ["Al", 0.0, 0.0, 0.2606], ["Ga", 0.25, 0.25, 0.2606], ["Al", 0.0, 0.5, 0.2606], ["Ga", 0.25, 0.75, 0.2606], ["Al", 0.5, 0.0, 0.2606], ["Ga", 0.75, 0.25, 0.2606], ["Al", 0.5, 0.5, 0.2606], ["Ga", 0.75, 0.75, 0.2606], ["As", 0.1246, 0.375, 0.2171], ["As", 0.3754, 0.125, 0.2171], ["As", 0.1246, 0.875, 0.2171], ["As", 0.3754, 0.625, 0.2171], ["As", 0.6246, 0.375, 0.2171], ["As", 0.8754, 0.125, 0.2171], ["As", 0.6246, 0.875, 0.2171], ["As", 0.8754, 0.625, 0.2171], ["Al", 0.0, 0.25, 0.1737], ["Ga", 0.25, 0.0, 0.1737], ["Al", 0.0, 0.75, 0.1737], ["Ga", 0.25, 0.5, 0.1737], ["Al", 0.5, 0.25, 0.1737], ["Ga", 0.75, 0.0, 0.1737], ["Al", 0.5, 0.75, 0.1737], ["Ga", 0.75, 0.5, 0.1737], ["As", 0.1246, 0.125, 0.1303], ["As", 0.3754, 0.375, 0.1303], ["As", 0.1246, 0.625, 0.1303], ["As", 0.3754, 0.875, 0.1303], ["As", 0.6246, 0.125, 0.1303], ["As", 0.8754, 0.375, 0.1303], ["As", 0.6246, 0.625, 0.1303], ["As", 0.8754, 0.875, 0.1303], ["Al", 0.9968, 0.0053, 0.0863], ["Ga", 0.2526, 0.2492, 0.0844], ["Al", 0.0065, 0.4931, 0.0851], ["Ga", 0.2526, 0.748, 0.0858], ["Al", 0.499, 0.0001, 0.0841], ["Ga", 0.7524, 0.2471, 0.0871], ["Al", 0.5073, 0.4902, 0.0876], ["Ga", 0.7501, 0.7492, 0.0877], ["As", 0.1141, 0.3572, 0.0352], ["As", 0.3915, 0.1412, 0.0388], ["As", 0.1228, 0.8785, 0.0424], ["As", 0.3866, 0.6108, 0.0417], ["As", 0.6147, 0.3535, 0.044], ["As", 0.8879, 0.1397, 0.0415], ["As", 0.6243, 0.8614, 0.039], ["As", 0.8791, 0.6265, 0.0443], ["Al", 0.0422, 0.2176, 0.9675], ["Ga", 0.2417, 0.0305, 0.0043], ["Al", 0.962, 0.782, 0.0004], ["Ga", 0.2736, 0.46, 0.001], ["Al", 0.4818, 0.2602, 0.9704], ["Ga", 0.7724, 0.9953, 0.0057], ["Al", 0.5467, 0.6849, 0.994], ["Ga", 0.7409, 0.4919, 0.0116], ["Sc", 0.4017, 0.7913, 0.516], ["Sc", 0.1048, 0.7244, 0.7751], ["La", 0.9347, 0.2466, 0.8697], ["O", 0.4143, 0.7494, 0.6411], ["Sc", 0.1804, 0.581, 0.6952], ["O", 0.9087, 0.3656, 0.6338], ["O", 0.9534, 0.8277, 0.5512], ["O", 0.5215, 0.1341, 0.5628], ["O", 0.4304, 0.9954, 0.7421], ["Sc", 0.9966, 0.7601, 0.6567], ["O", 0.2576, 0.8982, 0.6964], ["O", 0.5743, 0.457, 0.6569], ["O", 0.5974, 0.3443, 0.9493], ["O", 0.5123, 0.7532, 0.7229], ["O", 0.5805, 0.8644, 0.5298], ["O", 0.5139, 0.3868, 0.5584], ["O", 0.5281, 0.2779, 0.8323], ["O", 0.1079, 0.4182, 0.6772], ["O", 0.879, 0.8955, 0.9789], ["O", 0.1631, 0.6658, 0.6408], ["O", 0.7203, 0.22, 0.6307], ["La", 0.6102, 0.1284, 0.8685], ["Sc", 0.1933, 0.1276, 0.6151], ["La", 0.6101, 0.7, 0.6538], ["O", 0.9072, 0.8171, 0.8716], ["La", 0.503, 0.9472, 0.592], ["O", 0.0839, 0.3213, 0.929], ["La", 0.5218, 0.2667, 0.6197], ["O", 0.7129, 0.5993, 0.7078], ["O", 0.7711, 0.6115, 0.8145], ["Sc", 0.9942, 0.9767, 0.581], ["Sc", 0.0076, 0.2607, 0.6705], ["O", 0.0942, 0.6114, 0.8218], ["O", 0.4965, 0.5408, 0.7952], ["O", 0.6088, 0.5318, 0.8809], ["O", 0.65, 0.5842, 0.974], ["O", 0.5409, 0.0534, 0.655], ["O", 0.9017, 0.875, 0.688], ["O", 0.2898, 0.2762, 0.6169], ["O", 0.5286, 0.9253, 0.8831], ["O", 0.8467, 0.3058, 0.8103], ["O", 0.329, 0.9382, 0.9691], ["O", 0.3988, 0.2266, 0.7014], ["O", 0.3343, 0.8216, 0.5695], ["O", 0.3316, 0.4936, 0.6805], ["La", 0.077, 0.0124, 0.7193], ["La", 0.8087, 0.7523, 0.7426], ["O", 0.4721, 0.4387, 0.4771], ["O", 0.1817, 0.8578, 0.9028], ["La", 0.2453, 0.7569, 0.9604], ["O", 0.381, 0.6625, 0.8685], ["O", 0.6168, 0.622, 0.4603], ["La", 0.2649, 0.214, 0.9013], ["O", 0.8893, 0.3806, 0.451], ["Sc", 0.8606, 0.2279, 0.5936], ["La", 0.7916, 0.1558, 0.7697], ["Sc", 0.7616, 0.2391, 0.958], ["O", 0.8006, 0.794, 0.4839], ["La", 0.3394, 0.8788, 0.8571], ["Sc", 0.8649, 0.9204, 0.8243], ["O", 0.5685, 0.0718, 0.4695], ["La", 0.5177, 0.9524, 0.9527], ["O", 0.253, 0.2884, 0.4865], ["La", 0.0157, 0.78, 0.4889], ["O", 0.8326, 0.412, 0.9703], ["O", 0.6847, 0.0795, 0.9648], ["O", 0.1971, 0.519, 0.5616], ["O", 0.9051, 0.1671, 0.7064], ["La", 0.0188, 0.5127, 0.9485], ["La", 0.2501, 0.516, 0.4955], ["Sc", 0.5818, 0.9284, 0.7683], ["La", 0.7353, 0.9987, 0.502], ["O", 0.9754, 0.0236, 0.7852], ["O", 0.4091, 0.6196, 0.5263], ["La", 0.4877, 0.5506, 0.7264], ["O", 0.9959, 0.1444, 0.6205], ["O", 0.2023, 0.873, 0.7889], ["Sc", 0.2719, 0.3234, 0.6754], ["La", 0.2967, 0.5413, 0.8244], ["O", 0.3598, 0.3553, 0.9675], ["La", 0.0312, 0.5046, 0.6035], ["O", 0.7191, 0.2615, 0.4885], ["O", 0.1985, 0.1283, 0.7633], ["O", 0.319, 0.0126, 0.627], ["O", 0.4518, 0.1521, 0.9316], ["O", 0.0349, 0.7215, 0.9587], ["Sc", 0.5661, 0.5303, 0.5297], ["La", 0.4338, 0.5095, 0.9195], ["Sc", 0.7268, 0.4677, 0.9195], ["O", 0.0825, 0.9006, 0.6287], ["Sc", 0.1472, 0.0469, 0.812], ["O", 0.9419, 0.3304, 0.5474], ["O", 0.6929, 0.8594, 0.6184], ["La", 0.3648, 0.5928, 0.5994], ["O", 0.1164, 0.1387, 0.4426], ["O", 0.8534, 0.0763, 0.5575], ["O", 0.7113, 0.9639, 0.7284], ["O", 0.917, 0.1603, 0.9421], ["O", 0.3164, 0.0859, 0.8394], ["O", 0.9617, 0.9956, 0.4785], ["Sc", 0.8243, 0.3949, 0.5089], ["La", 0.5936, 0.711, 0.8413], ["Sc", 0.3894, 0.0531, 0.6861], ["O", 0.2678, 0.65, 0.7481], ["O", 0.2305, 0.5505, 0.9543], ["O", 0.1623, 0.1681, 0.6765], ["O", 0.2308, 0.7352, 0.4838], ["O", 0.5967, 0.0811, 0.7965], ["O", 0.1489, 0.1069, 0.9648], ["La", 0.76, 0.7295, 0.5614], ["O", 0.0359, 0.6813, 0.7155], ["La", 0.7441, 0.4033, 0.6851], ["O", 0.6715, 0.3301, 0.7451], ["Sc", 0.2569, 0.8432, 0.6355], ["Sc", 0.9212, 0.6524, 0.8442], ["La", 0.4135, 0.1769, 0.781], ["Sc", 0.3535, 0.8245, 0.7461], ["La", 0.067, 0.186, 0.5102], ["O", 0.8103, 0.0741, 0.8502], ["O", 0.1327, 0.0668, 0.5582], ["O", 0.7501, 0.5342, 0.5306], ["O", 0.4566, 0.8218, 0.8003], ["La", 0.7509, 0.0212, 0.6649], ["O", 0.9459, 0.7763, 0.7921], ["O", 0.0864, 0.1026, 0.8684], ["O", 0.0408, 0.5645, 0.4772], ["La", 0.6714, 0.4188, 0.814], ["O", 0.4645, 0.7316, 0.9521], ["O", 0.8871, 0.5323, 0.8937], ["O", 0.3097, 0.4009, 0.8741], ["La", 0.005, 0.9449, 0.9174], ["O", 0.9013, 0.6546, 0.6192], ["O", 0.7134, 0.8481, 0.8021], ["O", 0.3941, 0.8818, 0.457], ["O", 0.583, 0.6339, 0.5837], ["La", 0.4865, 0.2422, 0.5053], ["O", 0.7535, 0.2963, 0.8972]]}, "structure_after_r2scan": {"lattice_angstrom": [[11.347, 0.0, 0.0], [0.0, 11.347, 0.0], [0.0, 0.0, 32.661]], "sites_fractional": [["Al", 0.0147, 0.0312, 0.4308], ["Ga", 0.2349, 0.2449, 0.432], ["Al", 0.9855, 0.4925, 0.4356], ["Ga", 0.2786, 0.7823, 0.4337], ["Al", 0.4869, 0.9867, 0.4367], ["Ga", 0.7611, 0.2802, 0.434], ["Al", 0.5218, 0.5222, 0.4375], ["Ga", 0.7223, 0.7261, 0.4389], ["As", 0.1264, 0.3867, 0.3908], ["As", 0.3774, 0.1277, 0.3928], ["As", 0.123, 0.8773, 0.3925], ["As", 0.3771, 0.6281, 0.3933], ["As", 0.6217, 0.3832, 0.3908], ["As", 0.8643, 0.131, 0.3911], ["As", 0.624, 0.8729, 0.3933], ["As", 0.8709, 0.6292, 0.3931], ["Al", 0.0002, 0.2535, 0.3485], ["Ga", 0.2515, 0.0036, 0.3479], ["Al", 0.9987, 0.7494, 0.3484], ["Ga", 0.2535, 0.5053, 0.3475], ["Al", 0.5007, 0.2509, 0.3481], ["Ga", 0.7462, 0.9973, 0.3482], ["Al", 0.5013, 0.7507, 0.3482], ["Ga", 0.7521, 0.5026, 0.3473], ["As", 0.1246, 0.125, 0.304], ["As", 0.3754, 0.375, 0.304], ["As", 0.1246, 0.625, 0.304], ["As", 0.3754, 0.875, 0.304], ["As", 0.6246, 0.125, 0.304], ["As", 0.8754, 0.375, 0.304], ["As", 0.6246, 0.625, 0.304], ["As", 0.8754, 0.875, 0.304], ["Al", 0.0, 0.0, 0.2606], ["Ga", 0.25, 0.25, 0.2606], ["Al", 0.0, 0.5, 0.2606], ["Ga", 0.25, 0.75, 0.2606], ["Al", 0.5, 0.0, 0.2606], ["Ga", 0.75, 0.25, 0.2606], ["Al", 0.5, 0.5, 0.2606], ["Ga", 0.75, 0.75, 0.2606], ["As", 0.1246, 0.375, 0.2171], ["As", 0.3754, 0.125, 0.2171], ["As", 0.1246, 0.875, 0.2171], ["As", 0.3754, 0.625, 0.2171], ["As", 0.6246, 0.375, 0.2171], ["As", 0.8754, 0.125, 0.2171], ["As", 0.6246, 0.875, 0.2171], ["As", 0.8754, 0.625, 0.2171], ["Al", 0.0, 0.25, 0.1737], ["Ga", 0.25, 0.0, 0.1737], ["Al", 0.0, 0.75, 0.1737], ["Ga", 0.25, 0.5, 0.1737], ["Al", 0.5, 0.25, 0.1737], ["Ga", 0.75, 0.0, 0.1737], ["Al", 0.5, 0.75, 0.1737], ["Ga", 0.75, 0.5, 0.1737], ["As", 0.1246, 0.125, 0.1303], ["As", 0.3754, 0.375, 0.1303], ["As", 0.1246, 0.625, 0.1303], ["As", 0.3754, 0.875, 0.1303], ["As", 0.6246, 0.125, 0.1303], ["As", 0.8754, 0.375, 0.1303], ["As", 0.6246, 0.625, 0.1303], ["As", 0.8754, 0.875, 0.1303], ["Al", 0.9984, 0.0039, 0.0863], ["Ga", 0.2513, 0.2489, 0.0845], ["Al", 0.0055, 0.4947, 0.0853], ["Ga", 0.2536, 0.7467, 0.0853], ["Al", 0.498, 0.9999, 0.0841], ["Ga", 0.753, 0.2477, 0.0874], ["Al", 0.5059, 0.491, 0.0875], ["Ga", 0.7509, 0.7492, 0.0879], ["As", 0.1101, 0.3568, 0.0378], ["As", 0.3852, 0.136, 0.0381], ["As", 0.1212, 0.8748, 0.0431], ["As", 0.3856, 0.6126, 0.0422], ["As", 0.6128, 0.3517, 0.0447], ["As", 0.8891, 0.1409, 0.0421], ["As", 0.6233, 0.8615, 0.0404], ["As", 0.8809, 0.6294, 0.0437], ["Al", 0.0266, 0.2179, 0.971], ["Ga", 0.2313, 0.0236, 0.0029], ["Al", 0.9646, 0.7879, 0.9992], ["Ga", 0.2662, 0.4642, 0.004], ["Al", 0.4738, 0.2643, 0.9728], ["Ga", 0.7682, 0.9984, 0.0073], ["Al", 0.5431, 0.6901, 0.9952], ["Ga", 0.7371, 0.4948, 0.0131], ["Sc", 0.3936, 0.7944, 0.5179], ["Sc", 0.0931, 0.7257, 0.7786], ["La", 0.9247, 0.264, 0.8724], ["O", 0.3973, 0.7443, 0.6399], ["Sc", 0.1568, 0.5779, 0.6993], ["O", 0.8926, 0.368, 0.6335], ["O", 0.9429, 0.831, 0.5516], ["O", 0.5039, 0.1391, 0.5623], ["O", 0.4109, 0.99, 0.7456], ["Sc", 0.9911, 0.7691, 0.6592], ["O", 0.2418, 0.895, 0.6966], ["O", 0.5348, 0.4451, 0.6557], ["O", 0.5853, 0.3525, 0.9509], ["O", 0.4731, 0.7484, 0.7243], ["O", 0.5743, 0.8616, 0.5316], ["O", 0.4962, 0.3952, 0.562], ["O", 0.5382, 0.2745, 0.8306], ["O", 0.0854, 0.415, 0.6816], ["O", 0.8761, 0.9009, 0.9801], ["O", 0.1436, 0.6688, 0.6465], ["O", 0.7026, 0.2234, 0.6304], ["La", 0.6069, 0.1328, 0.8687], ["Sc", 0.1767, 0.1223, 0.6182], ["La", 0.5912, 0.7457, 0.6628], ["O", 0.8646, 0.8239, 0.8737], ["La", 0.4958, 0.9548, 0.5906], ["O", 0.0701, 0.3257, 0.9337], ["La", 0.4988, 0.2589, 0.6213], ["O", 0.6845, 0.6061, 0.7064], ["O", 0.7631, 0.6268, 0.8154], ["Sc", 0.9778, 0.9819, 0.5812], ["Sc", 0.9838, 0.2603, 0.6716], ["O", 0.0778, 0.6123, 0.8252], ["O", 0.4553, 0.5034, 0.7922], ["O", 0.6008, 0.5481, 0.8823], ["O", 0.6468, 0.5882, 0.9762], ["O", 0.5313, 0.0461, 0.6584], ["O", 0.9089, 0.8913, 0.6944], ["O", 0.271, 0.2735, 0.6213], ["O", 0.5318, 0.928, 0.8852], ["O", 0.8304, 0.3254, 0.8137], ["O", 0.3111, 0.9377, 0.9636], ["O", 0.3812, 0.22, 0.7036], ["O", 0.3251, 0.8504, 0.5681], ["O", 0.3068, 0.489, 0.6834], ["La", 0.0647, 0.0141, 0.7225], ["La", 0.8066, 0.7415, 0.7448], ["O", 0.4648, 0.4477, 0.4794], ["O", 0.1572, 0.878, 0.8926], ["La", 0.2397, 0.7556, 0.9433], ["O", 0.3388, 0.6715, 0.8787], ["O", 0.6156, 0.6222, 0.4606], ["La", 0.2533, 0.2157, 0.9049], ["O", 0.8911, 0.3777, 0.4511], ["Sc", 0.8432, 0.2305, 0.5928], ["La", 0.7791, 0.1816, 0.7728], ["Sc", 0.7488, 0.2444, 0.9593], ["O", 0.7979, 0.7935, 0.4831], ["La", 0.3352, 0.8866, 0.8534], ["Sc", 0.8577, 0.9321, 0.8238], ["O", 0.5668, 0.0729, 0.4703], ["La", 0.5061, 0.959, 0.9554], ["O", 0.2524, 0.2899, 0.4874], ["La", 0.0095, 0.7802, 0.49], ["O", 0.8243, 0.4127, 0.9718], ["O", 0.6747, 0.0842, 0.9689], ["O", 0.1966, 0.512, 0.5685], ["O", 0.8804, 0.1716, 0.7087], ["La", 0.0087, 0.5167, 0.952], ["La", 0.2496, 0.5165, 0.5024], ["Sc", 0.5685, 0.9167, 0.7648], ["La", 0.7341, 0.9905, 0.5018], ["O", 0.9696, 0.0359, 0.7878], ["O", 0.4053, 0.6246, 0.5331], ["La", 0.4657, 0.5435, 0.7254], ["O", 0.9643, 0.1369, 0.6239], ["O", 0.1939, 0.8776, 0.7904], ["Sc", 0.2491, 0.3173, 0.6795], ["La", 0.2818, 0.5434, 0.828], ["O", 0.3507, 0.3579, 0.9706], ["La", 0.0245, 0.5095, 0.6067], ["O", 0.7101, 0.2796, 0.4896], ["O", 0.1916, 0.1453, 0.7682], ["O", 0.3089, 0.0154, 0.6297], ["O", 0.4456, 0.1568, 0.9338], ["O", 0.0312, 0.7315, 0.9555], ["Sc", 0.5611, 0.5352, 0.5331], ["La", 0.4262, 0.5105, 0.922], ["Sc", 0.7177, 0.474, 0.9207], ["O", 0.0743, 0.9052, 0.6274], ["Sc", 0.1393, 0.059, 0.815], ["O", 0.9339, 0.3312, 0.5477], ["O", 0.6964, 0.8776, 0.6184], ["La", 0.3813, 0.5606, 0.6081], ["O", 0.1163, 0.138, 0.4434], ["O", 0.8397, 0.0799, 0.556], ["O", 0.6726, 0.8902, 0.7147], ["O", 0.9037, 0.1631, 0.9432], ["O", 0.314, 0.0914, 0.8419], ["O", 0.9613, 0.9941, 0.4791], ["Sc", 0.825, 0.407, 0.5087], ["La", 0.6171, 0.7508, 0.8525], ["Sc", 0.378, 0.0467, 0.688], ["O", 0.245, 0.6487, 0.7516], ["O", 0.2182, 0.5533, 0.9583], ["O", 0.1375, 0.1674, 0.6784], ["O", 0.2285, 0.7323, 0.4852], ["O", 0.5963, 0.0798, 0.7881], ["O", 0.1339, 0.1075, 0.9669], ["La", 0.7526, 0.7301, 0.5672], ["O", 0.0152, 0.6815, 0.7205], ["La", 0.7197, 0.4149, 0.6798], ["O", 0.6672, 0.3493, 0.7436], ["Sc", 0.2474, 0.8406, 0.6321], ["Sc", 0.9113, 0.6614, 0.8471], ["La", 0.408, 0.1808, 0.7807], ["Sc", 0.3279, 0.8233, 0.7456], ["La", 0.0619, 0.1927, 0.5102], ["O", 0.8062, 0.0849, 0.8524], ["O", 0.1157, 0.0776, 0.5608], ["O", 0.7444, 0.5374, 0.534], ["O", 0.4674, 0.8129, 0.8056], ["La", 0.7455, 0.0259, 0.6669], ["O", 0.9406, 0.7875, 0.797], ["O", 0.0784, 0.1251, 0.8695], ["O", 0.0342, 0.5596, 0.4805], ["La", 0.6519, 0.4388, 0.8135], ["O", 0.4662, 0.7395, 0.9528], ["O", 0.8769, 0.5364, 0.896], ["O", 0.3061, 0.4005, 0.8777], ["La", 0.9854, 0.9569, 0.9165], ["O", 0.895, 0.6629, 0.6232], ["O", 0.7119, 0.8643, 0.7995], ["O", 0.3902, 0.8832, 0.4579], ["O", 0.583, 0.6336, 0.5898], ["La", 0.4857, 0.2482, 0.5048], ["O", 0.7407, 0.3013, 0.8999]]}, "definitions": "The barrier for holes is the channel's valence edge less the insulator's, and that for electrons is the insulator's conduction edge less the channel's. By our own rule, the glass's valence edge passes over one filled level for every 20 anions, which in oxides usually puts it 0.2 to 0.7 eV under the highest, and with nitrogen can put it further. Its conduction edge passes over up to as many empty levels that are spread over fewer than ten atoms.", "run_times": ["r²SCAN and HSE06 on the channel's crystal in our DFT code (8 atoms): 41 s on 16 vCPUs (AMD EPYC).", "melt, quench and vibrations of the glass with PET-MAD, 6 runs (100 atoms): 939 to 1,345 s each on 4 vCPUs (Intel Xeon).", "r²SCAN relaxation of the glass in our DFT code, 6 runs (100 atoms): 107 to 653 s each on 16 vCPUs (AMD EPYC, Intel Xeon).", "levels of the glass in our DFT code, once with HSE06 and twice with dielectric-dependent PBE0, 6 runs (100 atoms): 253 to 316 s each on 16 vCPUs (AMD EPYC).", "melt and quench of the insulator on the channel with PET-MAD, 10 runs (225 atoms): 417 to 1,212 s each on 16 vCPUs (AMD EPYC, Intel Xeon).", "r²SCAN relaxation of the stack in our DFT code, 10 runs (225 atoms): 354 to 557 s each on 16 vCPUs (AMD EPYC, Intel Xeon)."]}